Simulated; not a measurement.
{"formula": "CoCrV4O12", "space_group": "P1", "property": "lattice thermal conductivity", "of": {"temperature_K": 600}, "method": {"name": "the phonons' Boltzmann equation with three-phonon, four-phonon and isotope scattering but none by spins, and wave-like tunnelling between branches, on forces from r²SCAN+U", "program": "The DFT code, phono3py 4.13 and FourPhonon 1.3, with our own scripts for the force constants", "known_error": "Our test against measurement left out runs that failed such a check."}, "notes": ["The crystal is taken as perfectly ordered, and any mixing of its elements on one kind of site, as in a solid solution, would usually lower the conductivity, and greatly if their masses differ widely.", "The forces are those of the ferrimagnetic state that was calculated, at 0 K. Heat that the spins carry is left out, and so is their scattering of phonons. That scattering would lower the lattice's part, above all where the spins are disordered. In our test at 300 K, MnF₂, MnO and MnTe, and NiO and Fe₂O₃ with a U, came out at 0.7 to 1.4 times their measured conductivities, but Cr₂O₃ at 3.4 times.", "An element's sites are numbered in the order in which the structure lists them.", "Wavevectors q are in the reciprocal axes of the conventional cell.", "The remaining notes are on the crystal's structure and ground state.", "In our tests on oxides, the gap in r²SCAN with a U missed measured ones by 0.5 eV on average, and was about as often too wide as too narrow.", "r²SCAN+U can choose the wrong magnetic order, or give one to a crystal that really has none.", "With a U, an order of the d orbitals can distort a crystal far more than it really does."], "caution": "Some of these results are doubtful; see the notes after them.", "values": {"conductivity_W_per_m_K": null}, "structure": {"cell": {"a": 5.704, "b": 6.631, "c": 6.71, "alpha": 83.75, "beta": 75.36, "gamma": 74.58}, "sites": [["Co", "1a", 0, 0, 0], ["Cr", "1a", 0.5114, 0.166, 0.8267], ["V", "1a", 0.0195, 0.8805, 0.5238], ["V", "1a", 0.0247, 0.4751, 0.1045], ["V", "1a", 0.5216, 0.2855, 0.3037], ["V", "1a", 0.5296, 0.6941, 0.7028], ["O", "1a", 0.0081, 0.704, 0.9697], ["O", "1a", 0.0202, 0.9998, 0.2969], ["O", "1a", 0.1473, 0.2652, 0.9423], ["O", "1a", 0.2201, 0.4527, 0.2677], ["O", "1a", 0.3281, 0.7467, 0.5339], ["O", "1a", 0.4297, 0.8833, 0.8766], ["O", "1a", 0.4688, 0.171, 0.544], ["O", "1a", 0.542, 0.4554, 0.81], ["O", "1a", 0.6198, 0.1245, 0.0882], ["O", "1a", 0.7311, 0.4597, 0.2471], ["O", "1a", 0.8293, 0.7022, 0.5592], ["O", "1a", 0.8856, 0.0549, 0.7122]], "relaxed_in": "r²SCAN+U (U = 2.3 eV on Co, 1 eV on Cr and 1 eV on V)", "starting_structure": "a calculated one from the Alexandria database"}, "ground_state": {"method": "r²SCAN+U", "program": "dft", "energy_above_hull_meV_per_atom": 49, "magnetic_order": "ferrimagnetic", "kind_of_order_is_decided_in_this_method": false}, "notes_on_the_results": {"notes": ["Those differ slightly, which adds to the error of any difference between the runs, and can by itself fail a check.", "The conductivity isn't settled, since the fitted force constants miss the cubic forces by 25.7%, where the limit is 25%. That is a failure of the fit, which in a magnet or a metal can come of the electrons changing their state as the atoms move.", "Its phonons' widths are on average 8.9% of their frequencies, where we trust this perturbation theory only up to 8%. The solution itself came to 1.30 W/(m K), as a mean over directions. That and the figures below may be far off, and count as no values. In our tests, crystals that were too anharmonic mostly came out at 0.4 to 0.9 times their measured conductivities, but CuI at 4 times. The force constants were fitted to the forces in 286 randomly displaced supercells, with Born charges found by perturbation theory with PBEsol+U, on the crystal as relaxed in that, with a U of 3.32 eV on Co, 2.8 eV on Cr and 2.4 eV on V.", "By direction, the solution came to 1.46 W/(m K) along a, 1.24 along b and 1.27 along c, and its principal values are 1.03, 1.36 and 1.51. The lowest lies 45° from the normal to a and b.", "The heat capacity is 2.86 MJ/(m³ K). In displacements as large as classical thermal motion's, the cubic forces are 24% of the harmonic ones. The strongest bonds set that figure, which says little of a loosely held atom. Over all the modes, most of which carry little heat, the phonons' widths are on average 8.9% of their frequencies. Four-phonon collisions make 34% of the scattering of those that carry the heat.", "Half of the heat is carried by phonons below 56 cm⁻¹, and nine tenths below 387, in a spectrum that reaches 989. Half is carried by free paths of over 1.8 nm, in modes that hold 1.1% of the heat capacity. Half is carried by phonons that are faster than 2.5 km/s, and half by those that live longer than 0.77 ps. These medians follow whichever modes still carry the heat, so more scattering can raise them.", "By frequency, in steps of 100 cm⁻¹ from zero, the shares of the heat are 66, 15, 6, 3, 1, 1, 1 and 3%, with 4% above 800. By branch, counted from the lowest at each wavevector, the first 6 carry 22, 21, 18, 3, 4 and 3%, and the other 48 together 30%.", "These are the 8 modes with the largest shares of the heat on this mesh of 441 wavevectors, each with its number of equivalent wavevectors, its frequency, speed and lifetime, and their joint share: branch 3 at q = (0, 1/7, 0), ×2, 45 cm⁻¹, 5.4 km/s, 4.7 ps, 3.9%; branch 1 at q = (0, 1/7, 0), ×2, 20 cm⁻¹, 3.2 km/s, 9.7 ps, 2.8%; branch 2 at q = (1/9, 0, 0), ×2, 24 cm⁻¹, 3.0 km/s, 10 ps, 2.5%; branch 1 at q = (1/9, 0, 0), ×2, 16 cm⁻¹, 3.3 km/s, 8.5 ps, 2.4%; branch 3 at q = (0, 0, 1/7), ×2, 39 cm⁻¹, 5.0 km/s, 3.4 ps, 2.4%; branch 1 at q = (0, 0, 1/7), ×2, 19 cm⁻¹, 2.8 km/s, 10 ps, 2.2%; branch 2 at q = (0, 0, 1/7), ×2, 24 cm⁻¹, 3.2 km/s, 6.8 ps, 2.0%; branch 2 at q = (0, 1/7, 0), ×2, 22 cm⁻¹, 3.0 km/s, 5.7 ps, 1.5%. The modes nearest Γ also stand for the longer waves that the mesh misses, so their shares, and those of the lowest frequencies, depend on the mesh. The four-phonon rates are sampled at random, so the lifetime and share of a mode that is scattered mostly that way can be far off.", "It would be 25% higher without four-phonon scattering, the same with one isotope of each element, and the same by relaxation times, which treat every collision as resisting the flow. Tunnelling between modes gives 60% of it, or 0.79 W/(m K), which is left out of the shares of the heat above. Our own correction for the longest sound waves, which phono3py's mesh samples poorly, gives 6% of the conductivity. In grains of 100 nm, whose walls scatter every phonon, it is 1.26 W/(m K), or 97% as much. That includes 0.79 W/(m K) of tunnelling, which was calculated again with the walls' scattering added to the modes' widths. Of the heat in those grains, tunnelling aside, half is carried below 64 cm⁻¹ and nine tenths below 519, and the lowest three branches carry 57%. With tunnelling, the conductivity within such a grain is 1.42 W/(m K) along a, 1.20 along b and 1.23 along c. Tunnelling isn't calculated again for the mean values without four-phonon scattering and with one isotope of each element, but is held at 0.79 W/(m K).", "By the fitted force constants, the lowest optical mode at Γ is 79 cm⁻¹, with 67% of its kinetic energy on O (19% on O10 and 13% on O4) and 24% on V (11% on V3); and the lowest mode of the waves that double the cell, at q = (0, 1/2, 1/2), is 20 cm⁻¹, with 59% of its kinetic energy on O and 40% on V (11% on V3 and 10% on V1). Under 40 cm⁻¹ the fit can be off by tens of cm⁻¹, and can hide a weak instability. A mode can be low because its atoms are heavy, so these shares needn't show which atom is held most loosely.", "At 600 K its phonons are strongly damped. Heat then also shifts their frequencies, which is left out, and can change the value by a third or more.", "A separate calculation of its harmonic spectrum, by frozen waves, found no imaginary mode at its own wavevectors.", "The remaining notes are on the crystal's structure and ground state.", "The crystal's relaxation began in space group C2 with 18 atoms in the primitive cell, and didn't keep that symmetry.", "The magnetic order is undecided, since the lowest states are too close to rank with confidence."]}, "run_times": {"this_property": ["Drawing of randomly displaced supercells: 6 s on 4 vCPUs (AMD EPYC).", "r²SCAN+U single point, 271 runs (spin-polarised): from 58 s (54 atoms, 32 k-points) to 49 min (90 atoms, 32 k-points) on 16 vCPUs, summing to 41 h.", "r²SCAN+U single point, 20 runs (spin-polarised): from 5.6 min (54 atoms, 32 k-points) to 70 min (90 atoms, 3×3×3 k-mesh) on 16 vCPUs, summing to 9.6 h.", "r²SCAN+U single point, 9 runs (spin-polarised): from 27 min (72 atoms, 3×3×3 k-mesh) to 5.0 h (90 atoms, 18 k-points) on 32 vCPUs (Intel Xeon), summing to 10 h.", "r²SCAN+U single point, with its SCF unconverged, 8 runs (spin-polarised): from 18 min (72 atoms, 3×3×3 k-mesh) to 57 min (90 atoms, 18 k-points) on 16 vCPUs, summing to 4.2 h.", "PBEsol+U single point, 12 runs (18 atoms, 36 k-points, spin-polarised): from 34 s (light settings) to 65 s on 4 vCPUs (Intel Xeon), summing to 9.9 min.", "PBEsol+U single point, 2 runs (18 atoms, spin-polarised): 22 s (175 k-points) and 96 s (256 k-points) on 16 vCPUs.", "PBEsol+U search for the lowest filling of the orbitals, 2 runs (18 atoms, 12 k-points, spin-polarised, light settings): 45 s to 4.1 min each on 4 vCPUs (Intel Xeon).", "PBEsol+U relaxation (18 atoms, 80 k-points, spin-polarised, 8 steps): 98 s on 16 vCPUs (Intel Xeon).", "PBEsol+U single point with band energies, 3 runs (18 atoms, 175 k-points, spin-polarised): from 18 s (bands at 15 k-points) to 95 s (bands at 298 k-points) on 16 vCPUs, summing to 2.2 min.", "PBEsol+U DFPT permittivity and Born charges with their ground state (18 atoms, 175 k-points, 288-point k-mesh for the field's response in a reduced basis, spin-polarised): 27 min on 16 vCPUs (Intel Xeon).", "phono3py and FourPhonon, phonon Boltzmann transport with three-phonon scattering and randomly sampled four-phonon processes, after a fit of force constants to given forces (18 atoms, 441 three-phonon q-points): 32 min on 32 vCPUs (AMD EPYC).", "Together these used 1219 vCPU-hours."]}}